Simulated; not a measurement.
{"formula": "MnAu12In3", "space_group": "P4/mmm", "property": "altermagnetism and spin splitting", "method": {"name": "r²SCAN", "program": "dft", "known_error": "Its classing of a given order agreed with a second analysis for all 137 antiferromagnets in our tests, so it is as sure as the calculated order and structure."}, "notes": ["In the calculated order, spins are opposed in half of the Mn–Mn pairs at 4.16 Å and in all at 5.88 Å. The real crystal's pattern can be another.", "The values leave out spin–orbit coupling.", "The remaining notes are on the crystal's structure and ground state.", "r²SCAN can give a metal moments that are too large, or that the real one lacks, and can choose the wrong order."], "structure": {"cell": {"a": 4.155, "c": 16.758}, "sites": [["Mn", "1a", 0, 0, 0], ["Au", "1c", 0.5, 0.5, 0], ["Au", "1d", 0.5, 0.5, 0.5], ["Au", "2h", 0.5, 0.5, 0.2457], ["Au", "4i", 0, 0.5, 0.118], ["Au", "4i", 0, 0.5, 0.3729], ["In", "1b", 0, 0, 0.5], ["In", "2g", 0, 0, 0.2455]], "relaxed_in": "r²SCAN", "starting_structure": "a calculated one from the Alexandria database"}, "values": {"is_altermagnet": false, "largest_spin_moment_within_a_sphere_μB": 4.38}, "ground_state": {"method": "r²SCAN", "program": "dft", "energy_above_hull_meV_per_atom": 33, "magnetic_order": "antiferromagnetic"}, "notes_on_the_results": {"notes": ["It isn't an altermagnet, since a translation takes one spin's atoms to the other's, which makes the two spins' bands the same at every k-point. None of the orders that were searched is one."]}}